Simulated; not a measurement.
{"formula": "LaIn3Cl6", "space_group": "P2_1/c", "property": "orbital make-up of the electronic states", "method": {"name": "r²SCAN+rVV10, with Löwdin's projections of the states", "program": "our DFT code", "known_error": "In our tests on 61 crystals, our DFT code and VASP agreed within 0.05 eV on a centre and 1 point on a share nine times in ten, but another choice of orbitals often changes a share by 10 to 60% of itself, and typically moves a centre by 0.1 eV, or by 0.3 for an early metal's d and 0.7 for a metal's p."}, "notes": ["Our DFT code projects the states on free atoms' orbitals, made orthogonal by Löwdin's method, and our own script averages over energy, so counts and shares are approximate.", "A shell's centre is the mean energy of the middle 80% of its filled states, over all its element's atoms, and its marks are the means around their 10% and 90% points. Its count includes its share of the bonds, so a formally empty shell has one too.", "Energies are from the valence-band top, and states are counted down to −12 eV, or −17 for La 5d, In 5s, In 5p and Cl 3p. A shell may have gaps between its marks, so its centre is a mean and needn't be a level. Weight in a distant band can pull a mark far out, and the centre too.", "The shares of the highest filled and the lowest empty state are means over any states that are degenerate with them. Those within 0.3 eV can differ, since a flatter band nearby can outweigh that state.", "The rest of the states lies in shells that aren't named, such as most elements' outer s, or in no orbital, as between the atoms. Most metals' empty p shells aren't projected on, so their neighbours' counts and shares take in part of that weight.", "The d shell of La is wide enough to take in part of the neighbours' states, so its weight in the filled states can be too high.", "The f shell of La is empty in the free atom, so its count is mixed in from other states, and its weight in the filled states depends much on the projection.", "r²SCAN puts the empty f levels of La too low, so their share of the lowest empty states can be too high.", "These states are calculated without spin–orbit coupling, which would split In 5p.", "The remaining notes are on the crystal's structure and ground state.", "The gap of a halide in r²SCAN+rVV10 is typically 25 to 35% too narrow, by our tests."], "structure": {"cell": {"a": 7.221, "b": 8.388, "c": 12.009, "beta": 120.38}, "sites": [["La", "2a", 0, 0, 0], ["In", "2d", 0.5, 0, 0.5], ["In", "4e", 0.298, 0.0793, 0.7573], ["Cl", "4e", 0.0712, 0.0699, 0.2462], ["Cl", "4e", 0.2246, 0.7149, 0.0791], ["Cl", "4e", 0.3758, 0.1533, 0.0441]], "relaxed_in": "r²SCAN+rVV10", "starting_structure": "a calculated one from the Alexandria database"}, "values": {"filled_shells": {"La 5d": {"electrons_per_atom": 1.5, "centre_eV": null, "lower_mark_eV": null, "upper_mark_eV": -1.7}, "La 4f": {"electrons_per_atom": 0.2, "centre_eV": -2.22, "lower_mark_eV": -3.3, "upper_mark_eV": -0.5}, "In 5s": {"electrons_per_atom": 1.9, "centre_eV": -1.97, "lower_mark_eV": -4.6, "upper_mark_eV": -0.2}, "In 5p": {"electrons_per_atom": 0.8, "centre_eV": null, "lower_mark_eV": null, "upper_mark_eV": -1.7}, "Cl 3p": {"electrons_per_atom": 5.4, "centre_eV": -2.68, "lower_mark_eV": -3.9, "upper_mark_eV": -1.6}}, "shares_within_0.3_eV_of_the_valence_band_top_percent": {"In 5s": 56, "Cl 3p": 37, "In 5p": 3, "La 5d": 2, "the rest": 2}, "shares_within_0.3_eV_of_the_conduction_band_bottom_percent": {"In 5p": 57, "La 4f": 22, "La 5d": 6, "Cl 3p": 5, "In 5s": 2, "the rest": 7}, "shares_of_the_highest_filled_state_percent": {"In 5s": 59, "Cl 3p": 37, "In 5p": 3, "La 5d": 1, "La 4f": 1, "the rest": 1}, "shares_of_the_lowest_empty_state_percent": {"In 5p": 68, "La 4f": 9, "La 5d": 7, "Cl 3p": 6, "In 5s": 2, "the rest": 9}}, "ground_state": {"method": "r²SCAN+rVV10", "program": "our DFT code", "energy_above_hull_meV_per_atom": 81, "magnetic_order": "none"}, "notes_on_the_results": {"notes": ["Part of La 5d lies far down, among the s bands, which pull its lower mark down to −14.9 eV, and can pull its centre too, which comes out at −4.69 eV, so neither is given as a value.", "Part of In 5p lies far down, among the s bands, which pull its lower mark down to −15.1 eV, and can pull its centre too, which comes out at −4.95 eV, so neither is given as a value."]}, "run_times": {"this_property": ["Our DFT code, r²SCAN+rVV10 single point with density of states (20 atoms, 36 k-points, 336-point k-mesh for the density of states): 1.7 min on 16 vCPUs (Intel Xeon)."]}}